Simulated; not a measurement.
{"formula": "Zr2Co3Ge4", "space_group": "Cmce", "property": "plasma frequency and Fermi velocity", "method": {"name": "r²SCAN", "program": "The DFT code and BoltzTraP2 26.3.1", "known_error": "In our tests on 28 metals, its plasma frequencies missed the measured ones by 13% in the median and were mostly too high, most of all in the magnets Fe and FeSn, at 1.7 and 2.6 times the measured."}, "notes": ["BoltzTraP2 interpolated the bands from 915 irreducible k-points. The sums over the Fermi surface are at 300 K, without spin–orbit coupling. The plasma frequency is Drude's, unscreened. All electrons are taken to have one mean free path λ, which isn't calculated. Correlations that make electrons heavier are left out.", "These are the figures of the magnetic order that is given, and can change much with that order.", "The remaining notes are on the crystal's structure and ground state.", "r²SCAN puts the magnetic metals Cr, Fe and Co too low in energy beside many of their compounds, so one that has been made can seem unstable, most of all where that element is among its competing phases."], "caution": "The crystal's structure or ground state is in some doubt; see the notes after the results.", "values": {"plasma_frequency_eV": 2.24, "rms_fermi_velocity_1e5_m_per_s": 2.31, "resistivity_times_mean_free_path_1e-16_ohm_m2": 25.3, "lowest_plasma_frequency_eV": 1.92, "highest_plasma_frequency_eV": 2.68, "resistivity_times_mean_free_path_along_best_axis_1e-16_ohm_m2": 17.4, "resistivity_times_mean_free_path_along_worst_axis_1e-16_ohm_m2": 35.3}, "structure": {"cell": {"a": 5.373, "b": 13.891, "c": 6.985}, "sites": [["Zr", "8f", 0, 0.1098, 0.4057], ["Co", "4a", 0, 0, 0], ["Co", "8e", 0.25, 0.2738, 0.25], ["Ge", "8e", 0.25, 0.4438, 0.25], ["Ge", "8f", 0, 0.1827, 0.0288]], "relaxed_in": "r²SCAN", "starting_structure": "a calculated one from the Alexandria database"}, "ground_state": {"method": "r²SCAN", "program": "dft", "energy_above_hull_meV_per_atom": 20, "magnetic_order": "antiferromagnetic"}, "notes_on_the_results": {"notes": ["The plasma frequency is 2.68 eV along c, 2.03 along b and 1.92 along a, with a root mean square of 2.24. On their own k-mesh, these sums have 0.52 states per eV and atom at the Fermi level.", "The resistivity times λ is 17.4 × 10⁻¹⁶ Ω m² along c, 30.6 along a and 35.3 along b, with a harmonic mean of 25.3.", "The remaining notes are on the crystal's structure and ground state.", "DFT often gives a metal weak moments that the real one lacks, so this one's may not be real."]}, "run_times": {"this_property": ["r²SCAN single point with band energies, 8 runs (18 atoms, 360 k-points, spin-polarised): from 44 s (bands at 70 k-points) to 6.7 min (bands at 372 k-points) on 16 vCPUs, summing to 34 min.", "BoltzTraP2, band interpolation and Boltzmann transport, 4 runs (18 atoms): from 7 s (14 bands, 70 irreducible k-points) to 12 s (18 bands, 915 irreducible k-points) on 4 vCPUs (Intel Xeon), summing to 35 s.", "Together these used 9.1 vCPU-hours."]}}